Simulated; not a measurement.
{"formula": "GeO", "space_group": "Imm2", "property": "refractive index and optical absorption", "method": {"name": "r²SCAN+rVV10 by independent particles, moved to HSE06's gap, without excitons, local fields, phonons or spin–orbit coupling", "program": "dft", "known_error": "In our tests on 54 crystals with direct gaps over 1.2 eV, it missed the refractive index measured below the gap by 3% on average, while Abbe numbers were about a quarter too high, and absorption near the edge was often only half the measured."}, "notes": ["Local fields would lower the index and the absorption most for light polarised perpendicular to its layers. In our tests on four layered semiconductors, that index less the one within the layers was 0.2 to 0.6 too high, so a large birefringence may be half the real one, and a small one many times too small or of the wrong sign.", "The onsets share the error of HSE06's gap. In our tests on 31 oxides and halides of Zn, Cd, Ga, In, Ge, Sn or Sb, HSE06's gap was nearly always narrower than the measured one, by 0.55 eV on average.", "Coordinates of k are in the reciprocal axes of the conventional cell.", "The remaining notes are on the crystal's structure and ground state.", "The gap in r²SCAN+rVV10 is typically 20 to 30% too narrow, by our tests."], "caution": "The crystal's structure or ground state is in some doubt; see the notes after the results.", "values": {"refractive_index_at_long_wavelengths": 2.02, "electronic_permittivity": 4.07, "refractive_index_at_589_nm": 2.11, "refractive_index_at_589_nm_by_polarisation": {"along a": 2.33, "along b": 1.99, "along c": 2.01}, "birefringence_at_long_wavelengths": 0.275, "birefringence_at_589_nm": 0.34, "abbe_number": 14, "onset_of_direct_absorption_at_1_per_μm_eV": 3.49, "onset_above_band_gap_eV": 0.3, "onset_of_direct_absorption_at_10_per_μm_eV": 4.06, "direct_absorption_at_589_nm_per_μm": 0, "efficiency_of_an_ideal_solar_cell_0.5_μm_thick_by_direct_absorption_percent": 1.3}, "measured": ["Measured on GeO (amorphous): refractive index 1.78."], "structure": {"cell": {"a": 2.956, "b": 12.973, "c": 4.137}, "sites": [["Ge", "4d", 0, 0.1606, 0], ["O", "4d", 0, 0.2887, 0.244]], "relaxed_in": "r²SCAN+rVV10", "starting_structure": "a calculated one from the Alexandria database"}, "ground_state": {"method": "r²SCAN+rVV10", "program": "dft", "energy_above_hull_meV_per_atom": 265, "magnetic_order": "none"}, "notes_on_the_results": {"notes": ["Every transition is moved up by 0.56 eV, which makes the least direct gap 3.34 eV, as in HSE06. The band gap in HSE06 is 3.19 eV, and without phonons nothing is absorbed between the two.", "The transition across r²SCAN+rVV10's least direct gap, at a point near k = (0.44, 0, 0), is weak: its Kane energy 2|p|²/m is 0.07 eV, as a mean over polarisations (0.00 along a, 0.21 along b and 0.00 along c). The first transition at that point whose mean Kane energy is 1 eV or more lies 1.02 eV higher.", "Some polarisation reaches 1 per μm at 3.38 eV, and at 4.01 eV all of them do, a spread of 0.63 eV. By axis, it is first reached at 4.01 eV along a, 3.38 eV along b and 3.51 eV along c.", "Up to 10 eV, the mean ε₂, smoothed by 0.1 eV, has peaks of 5.8 at 4.7 eV, 3.8 at 5.9 eV, 3.6 at 7.9 eV and 3.9 at 9.5 eV.", "Sunlight (AM1.5G) offers 1.1 mA/cm² above the band gap of 3.19 eV, of which a film 500 nm thick on a mirror, with no reflection at its front, absorbs 0.5 by direct transitions. With only the radiative loss of a perfect absorber with that gap, a film's efficiency would be 1.3%.", "The remaining notes are on the crystal's structure and ground state.", "Another structure of this formula, one built by analogy with a form of PbO, in space group Pca2_1, lies 95 meV per atom below the crystal."]}, "run_times": {"this_property": ["HSE06 single point with band energies (4 atoms, 120 k-points, bands at 5 k-points): 9 s on 16 vCPUs (AMD EPYC).", "r²SCAN+rVV10 single point with independent-particle optics, 2 runs (4 atoms, 240 k-points): 13 s (1 k-point for the optics, 9 empty bands) and 48 s (17 empty bands, k·p interpolation between the k-points) on 4 vCPUs (AMD EPYC).", "Together these used 6.5 vCPU-minutes."]}}